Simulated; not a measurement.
{"material": "amorphous Ge₀.₉La₀.₁O₁.₄₂N₀.₃₅ on GaN", "family": "amorphous insulators on GaN and silicon carbide", "design": {"channel": "GaN", "host": "Ge", "guest": "La", "share": 0.1, "nitrogen": 0.2}, "what": "one cell of amorphous Ge₀.₉La₀.₁O₁.₄₂N₀.₃₅", "formula": "La4Ge36N14O57", "method": "Quenched from the melt with the learned potential PET-MAD, which also gave the vibrations, and relaxed with its cell in r²SCAN (our DFT code). The gap with vibrations is from one snapshot, so its difference from the gap at rest is noisy. A gap is at Γ. It passes over one filled level for every 20 anions, and up to as many empty ones that are spread over fewer than ten atoms. The optical permittivity is from r²SCAN in VASP.", "check_against_measurements": {"summary": "Barriers for holes were compared with 18 photoemission values from three groups, mostly of simple oxides on GaN. A change of insulator within one group's values was 0.63 eV off, against 1.03 eV for predicting no change, but among the metal oxides alone it was hardly better than predicting no change. Barriers for electrons failed the same check (1.6 eV off, no better than no change), and oxynitrides, the interface's own dipole and the other properties are unchecked.", "properties": {"barrier for holes": {"bar": "missed, with an error in a change of 0.63 eV, where 0.5 was allowed and predicting no change gives 1.03", "least_change_taken_as_resolved": "0.65 eV"}}, "failed": {"barrier for electrons": "an error in a change of 1.63 eV, against a bar of 0.50 and 1.60 for predicting no change"}}, "known_limit": "Against 12 measured cases on GaN and SiC, ten of this method's conduction edges were within about 0.8 eV, as often high as low. MgO's was about 3 eV too low, and that of an oxide of Al and Ti 1.5 eV too high. So a change in the barrier for electrons between insulators was no better than predicting none.", "caveats": ["By our own rule, a cell is partly crystallised if its cations' strongest Bragg peak is over half a perfect crystal's. Glassy ones have 0.15 to 0.4 of it, and some lie between.", "The hybrid's gaps of these glasses can miss those of real films by about 2 eV either way. Silica's is 9.9 eV against a measured 8.9 (Afanas'ev and Stesmans, 2000), and MgO's barriers on GaN are 2.3 eV for holes and 0.1 for electrons, against a measured 1.2 and 2.8 (Supardan and colleagues, 2019)."], "quench_ps": 14.7, "partly_crystallised": false, "density_g_cm3": 4.015, "optical_permittivity_zz": 3.128, "gap_ev": {"r2scan": 2.901, "hse06": 3.855, "dielectric_dependent_pbe0": 5.168, "dielectric_dependent_pbe0_with_vibrations": 5.053}, "cations": {"Ge": {"anions_around": 4.028, "median_bond_angstrom": 1.774}, "La": {"anions_around": 5.75, "median_bond_angstrom": 2.508}}, "largest_force_left_ev_angstrom": 0.067, "structure_from_learned_potential": {"lattice_angstrom": [[12.088, 0.0, 0.0], [0.0, 12.088, 0.0], [0.0, 0.0, 12.088]], "sites_fractional": [["O", 0.2201, 0.9862, 0.4802], ["O", 0.118, 0.3906, 0.6408], ["O", 0.258, 0.7901, 0.7973], ["O", 0.2808, 0.9689, 0.6908], ["Ge", 0.4068, 0.309, 0.5139], ["Ge", 0.8781, 0.5565, 0.4607], ["Ge", 0.6971, 0.9141, 0.7229], ["Ge", 0.5555, 0.6501, 0.5029], ["O", 0.5248, 0.5877, 0.63], ["O", 0.2424, 0.3027, 0.8108], ["N", 0.1233, 0.1412, 0.6489], ["Ge", 0.8957, 0.1256, 0.3699], ["O", 0.4549, 0.4041, 0.7565], ["O", 0.2886, 0.5064, 0.1785], ["O", 0.5716, 0.062, 0.9616], ["Ge", 0.5159, 0.0132, 0.656], ["Ge", 0.738, 0.969, 0.5144], ["O", 0.4287, 0.9991, 0.5382], ["O", 0.7871, 0.1044, 0.4701], ["Ge", 0.804, 0.4394, 0.1317], ["O", 0.6484, 0.675, 0.016], ["Ge", 0.1959, 0.2717, 0.6756], ["O", 0.3495, 0.4371, 0.9747], ["Ge", 0.912, 0.1614, 0.1163], ["O", 0.2385, 0.7281, 0.4158], ["O", 0.2714, 0.272, 0.1289], ["Ge", 0.5101, 0.7025, 0.9821], ["O", 0.8789, 0.6752, 0.3799], ["O", 0.7624, 0.4671, 0.4525], ["N", 0.6768, 0.7746, 0.2603], ["O", 0.4582, 0.7602, 0.4984], ["O", 0.9295, 0.0627, 0.7966], ["N", 0.3077, 0.218, 0.5843], ["Ge", 0.1576, 0.2402, 0.2094], ["O", 0.8909, 0.5861, 0.5999], ["O", 0.5369, 0.1372, 0.2501], ["N", 0.348, 0.4477, 0.5353], ["O", 0.9669, 0.8501, 0.8854], ["O", 0.1987, 0.1415, 0.3061], ["Ge", 0.8143, 0.5316, 0.938], ["Ge", 0.7137, 0.7597, 0.122], ["Ge", 0.6115, 0.9258, 0.9531], ["O", 0.2354, 0.6447, 0.977], ["La", 0.2142, 0.5249, 0.3987], ["O", 0.5425, 0.2793, 0.5568], ["O", 0.6069, 0.9387, 0.4281], ["O", 0.3929, 0.294, 0.3674], ["N", 0.83, 0.6533, 0.843], ["Ge", 0.2546, 0.0766, 0.5926], ["N", 0.8435, 0.1016, 0.235], ["Ge", 0.4069, 0.5045, 0.66], ["Ge", 0.2629, 0.815, 0.3049], ["La", 0.6703, 0.0076, 0.2462], ["O", 0.0558, 0.1973, 0.1198], ["N", 0.73, 0.889, 0.8655], ["O", 0.3918, 0.8888, 0.3196], ["O", 0.6593, 0.8979, 0.0861], ["Ge", 0.1532, 0.528, 0.6752], ["Ge", 0.6586, 0.4705, 0.3469], ["O", 0.9496, 0.0267, 0.0482], ["Ge", 0.5068, 0.2714, 0.2787], ["Ge", 0.8401, 0.7886, 0.9111], ["Ge", 0.3033, 0.6618, 0.8486], ["O", 0.8091, 0.8991, 0.4033], ["N", 0.8873, 0.3369, 0.1953], ["O", 0.4821, 0.3625, 0.1653], ["Ge", 0.5435, 0.1643, 0.8616], ["O", 0.8798, 0.5516, 0.0671], ["N", 0.2865, 0.5662, 0.7338], ["O", 0.547, 0.553, 0.3931], ["Ge", 0.1387, 0.0249, 0.3642], ["Ge", 0.9831, 0.9916, 0.9169], ["O", 0.0592, 0.5974, 0.7635], ["O", 0.6876, 0.7072, 0.4951], ["Ge", 0.9675, 0.3618, 0.3156], ["O", 0.4929, 0.8427, 0.9489], ["O", 0.4419, 0.2426, 0.9287], ["O", 0.6264, 0.331, 0.3392], ["Ge", 0.4698, 0.8934, 0.4421], ["Ge", 0.3001, 0.6344, 0.1052], ["La", 0.7101, 0.2523, 0.6176], ["Ge", 0.3521, 0.389, 0.1113], ["Ge", 0.2792, 0.9438, 0.8489], ["Ge", 0.7635, 0.2897, 0.9094], ["O", 0.7879, 0.8718, 0.6192], ["O", 0.7168, 0.5171, 0.2238], ["N", 0.6646, 0.0462, 0.6375], ["O", 0.9897, 0.484, 0.3985], ["Ge", 0.3712, 0.3479, 0.8607], ["O", 0.1212, 0.001, 0.8521], ["N", 0.6652, 0.2301, 0.814], ["Ge", 0.9164, 0.5808, 0.74], ["N", 0.8477, 0.3521, 0.7877], ["N", 0.731, 0.4142, 0.9949], ["O", 0.8252, 0.1966, 0.0033], ["O", 0.1393, 0.6022, 0.5525], ["Ge", 0.0498, 0.0322, 0.7169], ["O", 0.0055, 0.0394, 0.4122], ["O", 0.9374, 0.2593, 0.4149], ["O", 0.1584, 0.9115, 0.2781], ["O", 0.4406, 0.666, 0.1036], ["La", 0.1891, 0.8001, 0.6029], ["O", 0.5505, 0.8809, 0.7134], ["O", 0.447, 0.639, 0.8697], ["Ge", 0.7616, 0.7619, 0.3778], ["O", 0.05, 0.912, 0.6406], ["O", 0.2357, 0.7267, 0.1932], ["O", 0.116, 0.3566, 0.2897], ["O", 0.8413, 0.7742, 0.0558], ["O", 0.4614, 0.1027, 0.7544], ["N", 0.8763, 0.4507, 0.8141]]}, "structure_after_r2scan": {"lattice_angstrom": [[12.168, 0.117, -0.268], [0.117, 12.105, -0.088], [-0.268, -0.088, 12.02]], "sites_fractional": [["O", 0.2199, 0.9885, 0.4781], ["O", 0.1157, 0.3966, 0.628], ["O", 0.2611, 0.793, 0.7935], ["O", 0.279, 0.9695, 0.6893], ["Ge", 0.4025, 0.3053, 0.514], ["Ge", 0.8769, 0.552, 0.4686], ["Ge", 0.7072, 0.9185, 0.7261], ["Ge", 0.5566, 0.6488, 0.5048], ["O", 0.5238, 0.5855, 0.6296], ["O", 0.2409, 0.3171, 0.8037], ["N", 0.1235, 0.1444, 0.6514], ["Ge", 0.8972, 0.1239, 0.3697], ["O", 0.4543, 0.4078, 0.7598], ["O", 0.2919, 0.5108, 0.1772], ["O", 0.5643, 0.054, 0.9603], ["Ge", 0.524, 0.0187, 0.6532], ["Ge", 0.744, 0.9723, 0.5175], ["O", 0.4308, 0.9988, 0.5379], ["O", 0.7955, 0.1032, 0.4715], ["Ge", 0.7942, 0.4389, 0.1313], ["O", 0.6543, 0.6726, 0.0158], ["Ge", 0.1918, 0.2772, 0.6691], ["O", 0.349, 0.4371, 0.9763], ["Ge", 0.905, 0.1643, 0.1162], ["O", 0.2365, 0.7313, 0.4107], ["O", 0.262, 0.2771, 0.1266], ["Ge", 0.5152, 0.6977, 0.9822], ["O", 0.8773, 0.6724, 0.3921], ["O", 0.7619, 0.4651, 0.4553], ["N", 0.6792, 0.7703, 0.2595], ["O", 0.4615, 0.7611, 0.4967], ["O", 0.9289, 0.0634, 0.7937], ["N", 0.2997, 0.2195, 0.5791], ["Ge", 0.1533, 0.2449, 0.2076], ["O", 0.8939, 0.5793, 0.6085], ["O", 0.538, 0.1326, 0.2525], ["N", 0.3448, 0.4461, 0.5322], ["O", 0.9711, 0.8516, 0.8902], ["O", 0.1944, 0.1463, 0.3064], ["Ge", 0.822, 0.5252, 0.9381], ["Ge", 0.7213, 0.757, 0.1234], ["Ge", 0.613, 0.9197, 0.9489], ["O", 0.2403, 0.6478, 0.9711], ["La", 0.2097, 0.5262, 0.3953], ["O", 0.5362, 0.2762, 0.5622], ["O", 0.608, 0.9392, 0.4282], ["O", 0.3901, 0.2874, 0.366], ["N", 0.8422, 0.6516, 0.8528], ["Ge", 0.2517, 0.0786, 0.5936], ["N", 0.8403, 0.1023, 0.2329], ["Ge", 0.4064, 0.5056, 0.6581], ["Ge", 0.2643, 0.8168, 0.3012], ["La", 0.6722, 0.0041, 0.2467], ["O", 0.0477, 0.2015, 0.1197], ["N", 0.7357, 0.8873, 0.8699], ["O", 0.3911, 0.889, 0.319], ["O", 0.661, 0.8939, 0.0855], ["Ge", 0.1511, 0.5324, 0.6697], ["Ge", 0.6551, 0.4663, 0.3485], ["O", 0.9493, 0.0293, 0.0472], ["Ge", 0.5047, 0.2662, 0.2832], ["Ge", 0.8491, 0.7874, 0.9184], ["Ge", 0.3055, 0.6634, 0.8447], ["O", 0.8074, 0.8958, 0.4075], ["N", 0.8776, 0.3345, 0.1977], ["O", 0.4775, 0.3555, 0.1685], ["Ge", 0.5385, 0.1606, 0.8638], ["O", 0.8711, 0.5514, 0.0784], ["N", 0.2867, 0.5708, 0.7262], ["O", 0.5456, 0.5518, 0.3931], ["Ge", 0.139, 0.0274, 0.3577], ["Ge", 0.9852, 0.994, 0.9168], ["O", 0.0638, 0.5971, 0.7638], ["O", 0.6871, 0.7052, 0.4991], ["Ge", 0.9652, 0.3605, 0.3163], ["O", 0.4963, 0.8362, 0.943], ["O", 0.435, 0.2393, 0.9264], ["O", 0.623, 0.3274, 0.3466], ["Ge", 0.4736, 0.8939, 0.4419], ["Ge", 0.3075, 0.6355, 0.1016], ["La", 0.7116, 0.2623, 0.6344], ["Ge", 0.3481, 0.3881, 0.1122], ["Ge", 0.2834, 0.9451, 0.8462], ["Ge", 0.7594, 0.2927, 0.9023], ["O", 0.7949, 0.8739, 0.6231], ["O", 0.7047, 0.5105, 0.224], ["N", 0.6712, 0.0482, 0.6378], ["O", 0.9855, 0.48, 0.4034], ["Ge", 0.3716, 0.3513, 0.8592], ["O", 0.1217, 0.0041, 0.8544], ["N", 0.6547, 0.2246, 0.8177], ["Ge", 0.9211, 0.5685, 0.7515], ["N", 0.8319, 0.3477, 0.7833], ["N", 0.7287, 0.417, 0.9898], ["O", 0.8173, 0.1979, 0.0023], ["O", 0.1356, 0.6082, 0.5467], ["Ge", 0.0499, 0.0391, 0.7182], ["O", 0.0073, 0.0322, 0.4042], ["O", 0.9518, 0.2533, 0.4119], ["O", 0.1611, 0.9153, 0.2694], ["O", 0.4474, 0.6634, 0.1022], ["La", 0.1814, 0.8045, 0.5957], ["O", 0.5606, 0.889, 0.7165], ["O", 0.4481, 0.6338, 0.8685], ["Ge", 0.7594, 0.7587, 0.384], ["O", 0.0489, 0.921, 0.6367], ["O", 0.2443, 0.7324, 0.1843], ["O", 0.1122, 0.3629, 0.2873], ["O", 0.8478, 0.7779, 0.0644], ["O", 0.4594, 0.1033, 0.7484], ["N", 0.8901, 0.4431, 0.8247]]}, "run_times": ["r²SCAN and HSE06 on the channel's crystal in our DFT code (4 atoms): 11 s on 16 vCPUs (Intel Xeon).", "melt, quench and vibrations of the glass with PET-MAD, 6 runs (111 atoms): 2,369 to 2,764 s each on 4 vCPUs (AMD EPYC).", "r²SCAN relaxation of the glass in our DFT code, 6 runs (111 atoms): 261 to 869 s each on 16 vCPUs (AMD EPYC, Intel Xeon).", "levels of the glass in our DFT code, once with HSE06 and twice with dielectric-dependent PBE0, 6 runs (111 atoms): 520 to 758 s each on 16 vCPUs (AMD EPYC, Intel Xeon).", "melt and quench of the insulator on the channel with PET-MAD, 10 runs (290 atoms): 1,099 to 2,039 s each on 16 vCPUs (AMD EPYC).", "r²SCAN relaxation of the stack in our DFT code, 10 runs (380 atoms): 411 to 968 s each on 16 vCPUs (AMD EPYC, Intel Xeon)."]}